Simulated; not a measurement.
{"property": "core-level binding energies and their shifts (XPS)", "surface": "bare β-Mo₂N(001)", "species": "The face's own top atoms, with nothing added.", "structure_from": "r²SCAN+rVV10 in our DFT code relaxed it.", "series": ["Core levels of the bare (100) faces of cubic nitrides and carbides, changing the compound"], "slab": "The slab was cut from the bulk crystal, with 4 atomic layers. The lowest 2 are held at the bulk's places. The best arrangements from annealing with the learned potential PET-MAD-S were at most 0.01 eV lower in DFT. Here its cell has 64 Mo and 32 N in all, on 1.44 nm². The clean face is metastable, as a rearranged form of a slab of 96 atoms lies about 2.9 eV lower in r²SCAN+rVV10.", "definition": "A binding energy is the energy that takes one electron out of that atom's core shell, with the other electrons relaxed and the nuclei held, as in the main line of an X-ray photoelectron spectrum (XPS). It counts from the Fermi level. For a shift from a gas, the clean face's work function is added. A shift is this line less the other, so that a positive one is a higher binding energy. Its initial-state part is the change in the depth of the shell's Kohn–Sham level without a hole, and its final-state part is the rest, which is negative where the hole is better screened. Satellites, multiplets and vibrations are left out.", "method": "Plane-wave PAW DFT in VASP 6.6.1, in r²SCAN, RPBE and PBEsol, all on that one structure, with a cutoff of 450 eV, real-space projectors, Gaussian smearing of 0.15 eV, a Γ-centred 3×3 mesh, and the Coulomb kernel cut off across the vacuum. The PAW files are Mo_sv and N_GW. Each energy is the difference of two self-consistent total energies, with and without the hole (ΔSCF). The hole is spherical and has no spin, and the rest of the core is frozen. The runs have no spin. The electron goes to the Fermi level. Our own classical correction, for a charge and its mirror image with the calculated dipole, takes out the repulsion of the hole's periodic images. Charges are Bader's, from critic2, and count the hole's own. They're only a rough guide to a shift, since a hole makes its atom's basin swell, and the border between two atoms of one element moves easily. A bond here is a distance within about 0.4 Å of the sum of two covalent radii.", "scale": "The calculation gives only differences, so each functional is made to match one measured line of each element, which no shift depends on: N 1s at 405.52 eV in NH3 gas (as given by Jana and Herbert, 2023); Mo 3d5/2 at 227.9 eV from the Fermi level in molybdenum (as given by the X-Ray Data Booklet).", "known_errors": "Our lab check was on faces of metals, clean and with atoms or small molecules. r²SCAN missed 19 measured shifts of the substrate's own top atoms by 0.07 eV on average, or 20% of their mean size (RPBE by 0.06 eV and PBEsol by 0.06 eV), and by 0.1 at most, and had the right sign in 15 of the 15 of 0.2 eV or more. It missed 34 binding energies by 0.20 eV on average, or 0.05% (RPBE by 0.26 eV and PBEsol by 0.27 eV), and by 0.7 at most. In a change of those from one species or surface to another it missed by 0.29 eV, or 23% of the changes' mean size. That met our own marks. It had no case like this one, with such a species on this sort of substrate, so these values' errors may be larger. The scale of Mo is set in a metallic crystal, and carries over to other materials less well. On such scales r²SCAN's binding energies of gases were off from measurements by -0.1 to +0.1 eV for Sn, -1.2 to -0.3 eV for Ti, -1.1 to -0.3 eV for Cr, +0.3 to +0.4 eV for Fe and +0.2 to +0.9 eV for Co (at most 0.3%), and no other element was tested. A distance between such a line and another element's has that error too, and shifts between like compounds should be surer. On the molecules by which we chose the PAW files, r²SCAN's shifts differed on average from those of all-electron PySCF, whose whole core relaxes, by 0.04 eV for N (1%; 8 molecules; 0.02 eV in the final-state part alone) and 0.17 eV for Mo (3%; 4 molecules; 0.04 eV in the final-state part alone). In tests on Al, Cu or Ru, a line moved by 0.02 eV on average and 0.07 at most with the holes twice as far apart, at the same coverage (6 holes, in PBEsol); by 0.01 eV on average and 0.02 at most with a finer k-mesh (6 holes, in PBEsol); by 0.04 eV on average and 0.14 at most with a cutoff of 600 eV and exact projectors (6 holes, in r²SCAN). At the top of a tall species the holes' distance moved one by 0.11 eV. No thicker slab of a metal was tested. A line also depends on its structure: bonds 0.02 Å shorter moved one molecule's Hf 4f by 0.22 eV.", "substrate": {"about": "Its own lines are of a hole in a supercell of 108 atoms of the bulk crystal, at the slab's calculated lattice. The scales' crystals have lattices of their own, so even a pure metal's line can differ a little from the one that sets its scale.", "binding_energy_eV": {"Mo 3d5/2": {"r²SCAN": 228.32, "RPBE": 228.29, "PBEsol": 228.3}, "N 1s": {"r²SCAN": 398.02, "RPBE": 398.18, "PBEsol": 398.41}}, "clean_face's_work_function_eV": {"r²SCAN": 3.67, "RPBE": 3.61, "PBEsol": 3.91}}, "lines": [{"line": "N 1s", "atom": "N1", "which_is": "N bonded to 5 Mo", "atoms_like_it_with_itself": 8, "bond_lengths_ang": {"Mo": [2.14, 2.14, 2.16, 2.16, 2.18]}, "height_over_the_clean_face's_outermost_heavy_atom_ang": 0.0, "binding_energy_eV": {"r²SCAN": 397.76, "RPBE": 397.82, "PBEsol": 398.04}, "shifts": [{"from": "the substrate's own line", "eV": {"r²SCAN": -0.26, "RPBE": -0.37, "PBEsol": -0.37}, "initial-state_part_in_r²SCAN_eV": -0.14, "final-state_part_in_r²SCAN_eV": -0.12}], "in_r²SCAN": {"bader_charge_without_and_with_the_hole_e": [-1.5, -1.32], "correction_for_the_hole's_images_already_included_eV": 0.0}}, {"line": "Mo 3d5/2", "atom": "Mo2", "which_is": "Mo bonded to 3 N", "atoms_like_it_with_itself": 8, "bond_lengths_ang": {"N": [1.99, 2.14, 2.14]}, "height_over_the_clean_face's_outermost_heavy_atom_ang": -0.3, "binding_energy_eV": {"r²SCAN": 228.24, "RPBE": 228.18, "PBEsol": 228.18}, "shifts": [{"from": "the substrate's own line", "eV": {"r²SCAN": -0.07, "RPBE": -0.12, "PBEsol": -0.12}, "initial-state_part_in_r²SCAN_eV": -0.06, "final-state_part_in_r²SCAN_eV": -0.01}], "in_r²SCAN": {"bader_charge_without_and_with_the_hole_e": [0.92, 0.52], "correction_for_the_hole's_images_already_included_eV": 0.0}}, {"line": "Mo 3d5/2", "atom": "Mo3", "which_is": "Mo bonded to 2 N", "atoms_like_it_with_itself": 8, "bond_lengths_ang": {"N": [2.16, 2.16]}, "height_over_the_clean_face's_outermost_heavy_atom_ang": -0.4, "binding_energy_eV": {"r²SCAN": 228.13, "RPBE": 228.05, "PBEsol": 228.05}, "shifts": [{"from": "the substrate's own line", "eV": {"r²SCAN": -0.18, "RPBE": -0.24, "PBEsol": -0.25}, "initial-state_part_in_r²SCAN_eV": -0.12, "final-state_part_in_r²SCAN_eV": -0.06}], "in_r²SCAN": {"bader_charge_without_and_with_the_hole_e": [0.61, 0.2], "correction_for_the_hole's_images_already_included_eV": 0.0}}, {"line": "N 1s", "atom": "N4", "which_is": "N bonded to 6 Mo", "atoms_like_it_with_itself": 8, "bond_lengths_ang": {"Mo": [1.99, 2.1, 2.13, 2.13, 2.14, 2.14]}, "height_over_the_clean_face's_outermost_heavy_atom_ang": -2.3, "binding_energy_eV": {"r²SCAN": 398.23, "RPBE": 398.37, "PBEsol": 398.59}, "shifts": [{"from": "the substrate's own line", "eV": {"r²SCAN": 0.21, "RPBE": 0.19, "PBEsol": 0.17}, "initial-state_part_in_r²SCAN_eV": 0.17, "final-state_part_in_r²SCAN_eV": 0.04}], "in_r²SCAN": {"bader_charge_without_and_with_the_hole_e": [-1.52, -1.33], "correction_for_the_hole's_images_already_included_eV": 0.0}}, {"line": "Mo 3d5/2", "atom": "Mo5", "which_is": "Mo bonded to 3 N", "atoms_like_it_with_itself": 16, "bond_lengths_ang": {"N": [2.13, 2.13, 2.18]}, "height_over_the_clean_face's_outermost_heavy_atom_ang": -2.2, "binding_energy_eV": {"r²SCAN": 228.11, "RPBE": 228.08, "PBEsol": 228.07}, "shifts": [{"from": "the substrate's own line", "eV": {"r²SCAN": -0.21, "RPBE": -0.22, "PBEsol": -0.23}, "initial-state_part_in_r²SCAN_eV": -0.23, "final-state_part_in_r²SCAN_eV": 0.02}], "in_r²SCAN": {"bader_charge_without_and_with_the_hole_e": [0.72, 0.28], "range_of_the_like_atoms'_initial-state_shifts_from_this_one_eV": [0.0, 0.18], "correction_for_the_hole's_images_already_included_eV": 0.0}}], "agreement_of_the_functionals": {"shifts_whose_sign_they_agree_on": 4, "shifts_whose_sign_they_disagree_on": 0, "other_shifts_within_0.1_eV_of_zero_in_one_or_more": 1, "their_mean_span": "0.06 eV, or 30% of the shifts' mean size"}, "structure": {"about": "In Å, with z along the outward normal. The atoms with lines are numbered, and the slab's nearest atoms follow.", "cell_ang": [[12.014, 0.0, 0.0], [0.0, 12.014, 0.0], [0.0, 0.0, 17.0]], "atoms": ["N1 0.00 0.00 0.00", "Mo2 4.51 -1.50 -0.29", "Mo3 4.51 1.50 -0.40", "N4 -1.50 -1.50 -2.28", "Mo5 -3.00 3.00 -2.18", "N 4.51 -1.50 -2.28", "Mo -1.50 -1.50 -0.29", "Mo -1.50 -1.50 -4.39", "Mo -3.00 -3.00 -2.18", "Mo 0.00 0.00 -2.18", "N -4.51 1.50 -2.28", "N -1.50 4.51 -2.29", "Mo -3.00 0.00 -2.05", "Mo 0.00 -3.00 -2.05", "N 6.01 0.00 0.00", "N 3.01 -3.00 0.00", "Mo 1.50 1.50 -0.29", "Mo -1.50 1.50 -0.40", "Mo 1.50 -1.50 -0.40", "N 3.00 3.00 0.00", "N -3.00 3.00 0.00", "Mo 3.00 0.00 -2.05", "Mo 6.01 3.00 -2.05", "Mo 6.01 -3.00 -2.05", "Mo 3.00 3.00 -2.18", "Mo 6.01 0.00 -2.18", "Mo -4.51 4.51 -0.40", "Mo 3.00 -3.00 -2.18", "Mo -1.50 4.50 -0.29"]}, "run_times": ["the ground state of a slab in VASP, in PBEsol and then RPBE and then r²SCAN (96 atoms): 3,489 s on 16 vCPUs (AMD EPYC).", "a core hole of a slab in VASP, in PBEsol and then RPBE and then r²SCAN, 5 runs (96 atoms): 2,642 to 4,949 s each on 16 vCPUs (AMD EPYC, Intel Xeon).", "a ground state or a core hole in VASP, with no result as it ran out of memory, 3 runs: 4,637 to 6,810 s each on 16 vCPUs (AMD EPYC).", "the ground state of a crystal in VASP, in PBEsol and then RPBE and then r²SCAN (108 atoms): 6,757 s on 32 vCPUs (AMD EPYC).", "a core hole of a crystal in VASP, in PBEsol and then RPBE and then r²SCAN, 2 runs (108 atoms): 6,179 to 8,937 s each on 32 vCPUs (AMD EPYC)."]}